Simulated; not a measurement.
{"formula": "YbCd6", "space_group": "I23", "property": "a calculation that gave no result", "of": "relaxed structure and ground state", "method": {"name": "rev-vdW-DF2", "program": "VASP 6.6.1", "in_general": "The crystal is relaxed with density functional theory in VASP, a plane-wave PAW code, using rev-vdW-DF2, a nonlocal van der Waals functional, with spin. DFT starts from a learned potential's guess (PET-MAD or PET-OMat) where that lies near the starting structure, and from the starting structure too where the guess goes far. A few collinear magnetic orders are tried wherever a moment survives, and the relaxation keeps the starting symmetry unless such an order lowers it. All this is at 0 K, for perfectly ordered crystals, without zero-point energy, spin–orbit coupling or a Hubbard U. VASP gives the energies, forces and stresses, and our own optimiser moves the atoms and the cell, with the stress corrected for the finite cutoff.", "caveats": ["In the real crystal, the Cd₄ tetrahedron at the centre of each cluster takes several orientations at random. Here they all have the same idealised one, with corners on the threefold axes."]}, "notes": ["Its times may leave out other runs that it had begun."], "structure": {"relaxed_in": null, "starting_structure": "one of 1971 from the Crystallography Open Database, in which we moved one misplaced Cd site", "before_relaxation": {"space_group": "I23", "cell": {"a": 15.638}, "sites": [["Yb", "24f", 0, 0.1879, 0.3014], ["Cd", "24f", 0, 0.2305, 0.0914], ["Cd", "8c", 0.43, 0.43, 0.43], ["Cd", "24f", 0.201, 0.114, 0.3434], ["Cd", "8c", 0.1645, 0.1645, 0.1645], ["Cd", "24f", 0, 0.4055, 0.3488], ["Cd", "12d", 0.4065, 0, 0], ["Cd", "8c", 0.8355, 0.8355, 0.8355], ["Cd", "24f", 0.799, 0.886, 0.6566], ["Cd", "12e", 0.1956, 0, 0.5]]}}, "notes_on_the_results": {"notes": ["It was stopped before it finished."]}, "run_times": {"this_calculation": ["The learned potential PET-MAD, first guess at the structure, which DFT may not use (84 atoms): 17 s on 4 vCPUs (AMD EPYC).", "VASP, rev-vdW-DF2 single point, 2 runs (84 atoms, 2×2×2 k-mesh, spin-polarised, light settings): 2.8 to 5.6 h each on 32 vCPUs (AMD EPYC).", "The learned potential PET-OMat, finite-difference Hessian to precondition DFT's relaxation, 2 runs (84 atoms): 15 to 22 s each on 4 vCPUs.", "VASP, rev-vdW-DF2 relaxation, unfinished, 2 runs (84 atoms): 10 h (3×3×3 k-mesh) and 10 h (2×2×2 k-mesh) on 32 vCPUs (AMD EPYC).", "Together these used 909 vCPU-hours."]}}